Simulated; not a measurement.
{"formula": "SrCa2Mg2In2", "space_group": "R-3m", "property": "electric field gradients and quadrupole couplings", "method": {"name": "r²SCAN", "program": "dft", "known_error": "In our tests on 74 crystals, 83 quadrupole couplings of various elements lay typically 10% from the measured ones, and within 25% four times in five, though small ones can be far off."}, "notes": ["The gradients are for atoms at rest. Vzz is the tensor's principal value of largest size. A coupling is the size of eQVzz/h, for the isotope's tabulated quadrupole moment Q (Stone, IAEA, INDC(NDS)-0833, 2021).", "Spin–orbit coupling is left out, which can move the gradients at and beside In. In our tests it moved some heavy elements' by next to nothing, and Bi's in Bi₂Se₃ by over half."], "caution": "Some of these results are doubtful; see the notes after them.", "values": {"sites": {"Sr": {"Vzz_1e21_V_per_m2": -1.35, "asymmetry": 0.0, "isotope": "87Sr", "quadrupole_coupling_size_MHz": 9.96, "highest_NQR_line_MHz": 1.66}, "Ca": {"Vzz_1e21_V_per_m2": -0.17, "asymmetry": 0.0, "isotope": "43Ca", "quadrupole_coupling_size_MHz": 0.169, "highest_NQR_line_MHz": 0.036}, "Mg": {"Vzz_1e21_V_per_m2": 2.74, "asymmetry": 0.0, "isotope": "25Mg", "quadrupole_coupling_size_MHz": 13.2, "highest_NQR_line_MHz": 3.96}, "In": {"Vzz_1e21_V_per_m2": 3.29, "asymmetry": 0.0, "Vzz_axis": "along c", "isotope": "115In", "quadrupole_coupling_size_MHz": 61.4, "highest_NQR_line_MHz": 10.2}}}, "structure": {"cell": {"a": 5.096, "c": 29.238}, "sites": [["Sr", "3a", 0, 0, 0], ["Ca", "6c", 0, 0, 0.1307], ["Mg", "6c", 0, 0, 0.4076], ["In", "6c", 0, 0, 0.2519]], "relaxed_in": "r²SCAN", "starting_structure": "a calculated one from the Alexandria database"}, "ground_state": {"method": "r²SCAN", "program": "dft", "energy_above_hull_meV_per_atom": 30, "magnetic_order": "none"}, "notes_on_the_results": {"notes": ["By Löwdin's projections, In's p orbital along the axis of Vzz holds 1.16 electrons, and the two across it 1.15 each on average. These counts move charge from anions to cations, so they compare only between sites with like neighbours, and to about 0.03 electron. In our tests an imbalance of under 0.2 electron followed the gradient poorly.", "At Sr, Ca and Mg, a coarser mesh of k-points may change the gradient by up to a quarter, or by 0.04 × 10²¹ V/m² where it is small."]}, "run_times": {"this_property": ["r²SCAN single point with electric field gradients, 2 runs (7 atoms): 11 s (1,323 k-points) and 14 s (2,048 k-points) on 16 vCPUs (AMD EPYC).", "r²SCAN single point (7 atoms, 400 k-points): 15 s on 4 vCPUs (AMD EPYC).", "Together these used 7.7 vCPU-minutes."]}}